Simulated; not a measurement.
{"formula": "Ta6MnAl", "space_group": "Pm-3", "property": "Bader charges", "method": {"name": "r²SCAN, with Bader's analysis of the density", "program": "our DFT code", "known_error": "In our tests on over 100 crystals, our DFT code's and VASP's mean charges of an element differed by 0.01 e in the median, and by about 0.3 e at most, in perchlorates, where our DFT code's match a calculation with all the electrons."}, "notes": ["A Bader charge is not an oxidation state: in a salt it's usually smaller, and in an alloy it also counts how the atoms share the space.", "Our own script averages the atoms' charges, and gives any maximum of the density on a bond between two like atoms of a non-metal or metalloid to those atoms.", "Electrons between the atoms, as in an electride, count as an atom's unless the density has a maximum there.", "The values leave out spin–orbit coupling.", "The remaining notes are on the crystal's structure and ground state.", "r²SCAN can give a metal moments that are too large, or that the real one lacks, and can choose the wrong order."], "values": {"mean_charges_e": {"Ta": 0.07, "Mn": -0.5, "Al": 0.05}, "mean_basin_volumes_Å3": {"Ta": 18.0, "Mn": 15.3, "Al": 13.7}}, "structure": {"cell": {"a": 5.156}, "sites": [["Ta", "6f", 0.2473, 0, 0.5], ["Mn", "1a", 0, 0, 0], ["Al", "1b", 0.5, 0.5, 0.5]], "relaxed_in": "r²SCAN", "starting_structure": "a calculated one from the Alexandria database"}, "ground_state": {"method": "r²SCAN", "program": "our DFT code", "energy_above_hull_meV_per_atom": 47, "magnetic_order": "ferrimagnetic"}, "run_times": {"this_property": ["Our DFT code, r²SCAN single point with Bader charges (8 atoms, 686 k-points, spin-polarised): 51 s on 4 vCPUs (AMD EPYC)."]}}